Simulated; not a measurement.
{"formula": "YPtCuSn2", "space_group": "I-4m2", "property": "Bader charges", "method": {"name": "r²SCAN, with Bader's analysis of the density", "program": "our DFT code", "known_error": "In our tests on over 100 crystals, our DFT code's and VASP's mean charges of an element differed by 0.01 e in the median, and by about 0.3 e at most, in perchlorates, where our DFT code's match a calculation with all the electrons."}, "notes": ["A Bader charge is not an oxidation state: in a salt it's usually smaller, and in an alloy it also counts how the atoms share the space.", "Our own script averages the atoms' charges, and gives any maximum of the density on a bond between two like atoms of a non-metal or metalloid to those atoms.", "Electrons between the atoms, as in an electride, count as an atom's unless the density has a maximum there.", "The values leave out spin–orbit coupling.", "The remaining notes are on the crystal's structure and ground state.", "r²SCAN puts grey tin, the reference for Sn, about 0.1 eV per atom too far below white tin, the metal (against the real difference in Mehl et al., arXiv:2010.07168). So a metal's formation energy can be about 0.1 eV too high for each Sn atom, as our fit to measured intermetallics also finds, with a wide scatter. That changes its energy above the hull only where elemental Sn is a competing phase."], "values": {"mean_charges_e": {"Y": 1.72, "Pt": -1.27, "Cu": -0.14, "Sn": -0.15}, "mean_basin_volumes_Å3": {"Y": 17.9, "Pt": 25.4, "Cu": 15.7, "Sn": 23.8}}, "structure": {"cell": {"a": 4.386, "c": 11.081}, "sites": [["Y", "2a", 0, 0, 0], ["Pt", "2c", 0, 0.5, 0.25], ["Cu", "2d", 0, 0.5, 0.75], ["Sn", "4e", 0, 0, 0.3759]], "relaxed_in": "r²SCAN", "starting_structure": "a guess, made by putting other elements into a known structure and scaling its cell"}, "ground_state": {"method": "r²SCAN", "program": "our DFT code", "energy_above_hull_meV_per_atom": 176, "magnetic_order": "none"}, "run_times": {"this_property": ["Our DFT code, r²SCAN single point with Bader charges (5 atoms, 864 k-points): 15 s on 4 vCPUs (AMD EPYC)."]}}